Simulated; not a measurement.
{"formula": "Y2Pt2Bi", "space_group": "P4/mbm", "property": "plasma frequency and Fermi velocity", "method": {"name": "r²SCAN", "program": "The DFT code and BoltzTraP2 26.3.1", "known_error": "In our tests on 28 metals, its plasma frequencies missed the measured ones by 13% in the median and were mostly too high, most of all in the magnets Fe and FeSn, at 1.7 and 2.6 times the measured."}, "notes": ["BoltzTraP2 interpolated the bands from 1503 irreducible k-points. The sums over the Fermi surface are at 300 K, without spin–orbit coupling. The plasma frequency is Drude's, unscreened. All electrons are taken to have one mean free path λ, which isn't calculated. Correlations that make electrons heavier are left out."], "structure": {"cell": {"a": 7.962, "c": 3.588}, "sites": [["Y", "4g", 0.1679, 0.6679, 0], ["Pt", "4h", 0.3747, 0.8747, 0.5], ["Bi", "2b", 0, 0, 0.5]], "relaxed_in": "r²SCAN", "starting_structure": "a calculated one from the Alexandria database"}, "values": {"plasma_frequency_eV": 4.72, "rms_fermi_velocity_1e5_m_per_s": 6.51, "resistivity_times_mean_free_path_1e-16_ohm_m2": 15.8, "lowest_plasma_frequency_eV": 3.66, "highest_plasma_frequency_eV": 6.34, "resistivity_times_mean_free_path_along_best_axis_1e-16_ohm_m2": 9.76, "resistivity_times_mean_free_path_along_worst_axis_1e-16_ohm_m2": 22.8}, "ground_state": {"method": "r²SCAN", "program": "dft", "energy_above_hull_meV_per_atom": 79, "magnetic_order": "none"}, "notes_on_the_results": {"notes": ["The plasma frequency is 3.66 eV in the ab plane and 6.34 along c, with a root mean square of 4.72. On their own k-mesh, these sums have 0.46 states per eV and atom at the Fermi level.", "The resistivity times λ is 22.8 × 10⁻¹⁶ Ω m² in the ab plane and 9.76 along c, with a harmonic mean of 15.8."]}, "run_times": {"this_property": ["r²SCAN single point with band energies (10 atoms, 192 k-points, bands at 45 k-points): 21 s on 4 vCPUs (AMD EPYC).", "r²SCAN single point with band energies, 9 runs (10 atoms, 192 k-points): from 11 s (bands at 100 k-points) to 24 s (bands at 752 k-points) on 16 vCPUs (AMD EPYC), summing to 2.6 min.", "BoltzTraP2, band interpolation and Boltzmann transport, 5 runs (10 atoms, 8 bands): from 6 s (45 irreducible k-points) to 29 s (1,503 irreducible k-points) on 4 vCPUs (AMD EPYC), summing to 67 s.", "Together these used 48 vCPU-minutes."]}}